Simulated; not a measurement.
{"formula": "C10H10AgN3O5", "space_group": "P-1", "property": "relaxed structure and formation energy", "method": {"name": "r²SCAN+rVV10", "program": "dft", "known_error": "On molecular and organic crystals with hydrogen in our tests, none with a Hubbard U, it put 14 formation energies 0.1 eV per atom below their measured enthalpies, and made volumes 5% too small, on average. Its competing phases and elements may have used any of our builds. Put on one zero, their energies agreed within 0.13 meV per atom in nine of ten, but about one magnetic run in fifty ended in another state."}, "notes": ["The hull is built from a list of measured and predicted phases of these elements, in the same method. Most of those were relaxed by a learned potential and then loosely by DFT, which in a few left the potential's cell as it was.", "In our tests the cohesive energies of 22 transition metals missed by 0.4 eV per atom on average, and a compound carries its elements' errors in proportion.", "The formation energy leaves out zero-point energy, which matters with so much hydrogen.", "The cohesive energy is relative to free atoms, and not to free molecules.", "An organic compound can lie far above the hull and still keep, since its bonds change only over high barriers.", "The groups are judged by their atoms' distances, and leave out bonds to metals.", "A label such as C1 counts that element's sites, in the structure's order.", "The formation energy is relative to fcc Ag, graphite, O₂ molecules, N₂ molecules and H₂ molecules.", "Our list of phases has no other structure of this formula, so none was compared.", "r²SCAN+rVV10 puts Cu's and Ag's filled d levels too high, so such a compound's gap is typically 0.6 to 1.1 eV too narrow, and can close."], "values": {"formation_energy_eV_per_atom": -0.218, "energy_above_hull_meV_per_atom": 372, "cohesive_energy_eV_per_atom": 4.78, "band_gap_eV": 2.88, "gap_is_direct": false, "least_direct_gap_eV": 2.96, "density_g_per_cm3": 2.12, "volume_Å3_per_atom": 9.73, "magnetic_order": "none", "covalent_groups_of_non_metals_per_formula_unit": {"C5H5NO": 2, "NO3": 1}, "dimensions_of_bonding": 0, "is_polar": false, "nearest_neighbours_Å": {"O–H": 0.99, "C–H": 1.08, "O–N": 1.23, "C–N": 1.34, "C–O": 1.34, "Ag–N": 2.13}, "neighbours": {"Ag": "2 N at 2.13 and 2.15 Å (163° apart) and 2 O at 2.74 and 2.77 Å [AgN₂O₂, with angles of 46 to 163°]", "C1, C3, C4 and C7": "1 H at 1.08 Å, 1 N at 1.34 Å and 1 C at 1.39 to 1.40 Å (N–C–C 121 to 122°)", "C2, C5, C9 and C10": "1 H at 1.08 Å and 2 C at 1.38 to 1.39 Å (C–C–C 119 to 120°)", "C6 and C8": "1 O at 1.34 Å and 2 C at 1.39 to 1.40 Å", "O1 and O3": "1 N at 1.26 Å and 1 Ag at 2.74 to 2.77 Å (N–O–Ag 97 to 98°)", "O2 and O5": "1 H at 0.99 Å and 1 C at 1.34 Å", "O4": "1 N at 1.23 Å", "N1 and N2": "2 C at 1.34 Å (119 to 120° apart) and 1 Ag at 2.13 to 2.15 Å", "N3": "3 O (1 at 1.23 and 2 at 1.26 Å)", "H1, H2, H3, H4, H6, H7, H8 and H9": "1 C at 1.08 Å", "H5 and H10": "1 O at 0.99 Å, facing 1 O at 1.68 to 1.69 Å (O–H···O 167 to 168°)"}, "shortest_distances_of_other_pairs_Å": {"Ag–C": 2.99}, "lowest_mixture_of_other_formulas": [{"formula": "NH4HCO3", "space_group": "Pccn", "share_of_atoms": 0.431, "formation_energy_eV_per_atom": -0.965, "structure_is_from": "the Materials Project"}, {"formula": "C", "share_of_atoms": 0.28}, {"formula": "NH4CH2O2N", "space_group": "Ibam", "share_of_atoms": 0.237, "formation_energy_eV_per_atom": -0.731, "structure_is_from": "the Materials Project"}, {"formula": "Ag", "share_of_atoms": 0.035}, {"formula": "N2", "space_group": "P4_2/mnm", "share_of_atoms": 0.017, "formation_energy_eV_per_atom": -0.047, "structure_is_from": "the Materials Project"}], "energy_above_that_mixture_meV_per_atom": 372}, "structure": {"cell": {"a": 8.049, "b": 8.308, "c": 10.4, "alpha": 70.72, "beta": 75.84, "gamma": 59.77}, "sites": [["Ag", "2i", 0.1179, 0.4202, 0.2988], ["C", "2i", 0.0177, 0.7463, 0.0314], ["C", "2i", 0.0859, 0.1303, 0.0802], ["C", "2i", 0.1936, 0.3854, 0.889], ["C", "2i", 0.204, 0.0257, 0.487], ["C", "2i", 0.2485, 0.136, 0.0967], ["C", "2i", 0.2572, 0.8715, 0.6023], ["C", "2i", 0.2737, 0.2023, 0.5776], ["C", "2i", 0.3052, 0.2649, 0.9987], ["C", "2i", 0.3184, 0.8885, 0.7094], ["C", "2i", 0.3252, 0.0562, 0.6963], ["O", "2i", 0.2122, 0.6323, 0.3979], ["O", "2i", 0.2499, 0.709, 0.6153], ["O", "2i", 0.3788, 0.5638, 0.208], ["O", "2i", 0.4343, 0.7231, 0.3071], ["O", "2i", 0.4614, 0.2729, 0.0136], ["N", "2i", 0.036, 0.3795, 0.875], ["N", "2i", 0.214, 0.1864, 0.475], ["N", "2i", 0.3439, 0.6407, 0.3044], ["H", "2i", 0.0382, 0.0308, 0.154], ["H", "2i", 0.1465, 0.7446, 0.0476], ["H", "2i", 0.1543, 0.0183, 0.4023], ["H", "2i", 0.2326, 0.4882, 0.811], ["H", "2i", 0.2294, 0.7002, 0.528], ["H", "2i", 0.2818, 0.3336, 0.5626], ["H", "2i", 0.3333, 0.0395, 0.182], ["H", "2i", 0.3631, 0.7702, 0.7994], ["H", "2i", 0.3712, 0.0742, 0.7777], ["H", "2i", 0.5031, 0.3467, 0.9277]], "relaxed_in": "r²SCAN+rVV10", "before_relaxation": {"source": "a measured one from the Crystallography Open Database", "space_group": "P-1", "cell": {"a": 8.166, "b": 8.41, "c": 10.485, "alpha": 70.36, "beta": 76.31, "gamma": 61.13}, "sites": [["Ag", "2i", 0.1192, 0.4198, 0.2995], ["C", "2i", 0.0172, 0.7426, 0.034], ["C", "2i", 0.0841, 0.1335, 0.0756], ["C", "2i", 0.1948, 0.3868, 0.8868], ["C", "2i", 0.2047, 0.0253, 0.4878], ["C", "2i", 0.2465, 0.1367, 0.0921], ["C", "2i", 0.2579, 0.8731, 0.6018], ["C", "2i", 0.2761, 0.1992, 0.5769], ["C", "2i", 0.3033, 0.2656, 0.9961], ["C", "2i", 0.3208, 0.8883, 0.7082], ["C", "2i", 0.3282, 0.0535, 0.6947], ["O", "2i", 0.2137, 0.628, 0.3986], ["O", "2i", 0.2478, 0.7123, 0.6162], ["O", "2i", 0.3743, 0.5648, 0.2095], ["O", "2i", 0.4299, 0.7236, 0.3069], ["O", "2i", 0.4587, 0.2724, 0.0118], ["N", "2i", 0.0379, 0.3829, 0.8724], ["N", "2i", 0.2147, 0.185, 0.4747], ["N", "2i", 0.3413, 0.6397, 0.3052], ["H", "2i", 0.0431, 0.0462, 0.1397], ["H", "2i", 0.1283, 0.7455, 0.044], ["H", "2i", 0.1595, 0.016, 0.4163], ["H", "2i", 0.2335, 0.4745, 0.8207], ["H", "2i", 0.247, 0.708, 0.549], ["H", "2i", 0.2841, 0.3114, 0.5685], ["H", "2i", 0.3171, 0.0526, 0.1674], ["H", "2i", 0.3575, 0.7873, 0.7877], ["H", "2i", 0.369, 0.068, 0.766], ["H", "2i", 0.497, 0.331, 0.932]]}}, "measured": ["Measured at 100 K: a = 8.166 Å, b = 8.410 Å, c = 10.485 Å, α = 70.36°, β = 76.31° and γ = 61.13° (Badr et al., Applied Sciences, 2020; COD 1558796). The relaxed volume is 4.5% smaller. In the measured cell, the relaxed fractional coordinates put every atom but H within 0.06 Å of its measured place, and every H within 0.33 Å. A measured place of H is often rough, above all where it was found with X-rays, which hardly see H and put it too near the atom that it is bonded to."], "notes_on_the_results": {"notes": ["DFT reaches this structure both by itself and after a learned potential has taken the relaxation's first steps. No distortion of lower symmetry was looked for, except any that an order of spins or orbitals brings, so the crystal may be unstable against one.", "The strongest bonds, judged by their lengths, form separate AgC₁₀O₂N₂H₁₀ and NO₃ groups, and the shortest contact between those is O–H at 1.68 Å. Between atoms other than H it is O–O at 2.65 Å.", "No moments survive from a start with parallel spins.", "The band gap is indirect, from the zone-boundary point k = (0, 0, 0.5) to the zone-boundary point k = (0, 0.5, 0.5). The least direct gap lies at a point near k = (−0.07, 0.3, 0.45). Here k is in the reciprocal axes of the conventional cell."]}, "run_times": {"relaxation_and_ground_state": ["The learned potential PET-MAD, first guess at the structure, which DFT may not use (58 atoms): 54 s on 4 vCPUs (AMD EPYC).", "r²SCAN+rVV10 single point, 2 runs (58 atoms, 18 k-points, spin-polarised): 11 to 22 s each on 16 vCPUs.", "r²SCAN+rVV10 relaxation, 4 runs (58 atoms): from 12 s (18 k-points, 2 steps) to 70 s (18 k-points, 14 steps) on 16 vCPUs, summing to 2.4 min.", "r²SCAN+rVV10 single point with band energies, 3 runs (58 atoms, 18 k-points): from 11 s (bands at 31 k-points) to 92 s (bands at 96 k-points) on 16 vCPUs, summing to 2.0 min.", "Together these used 83 vCPU-minutes."]}}